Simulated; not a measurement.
{"property": "XPS core-level shifts at a defect", "host": "α-Al₂O₃", "formula": "Al2O3", "space_group": "R-3c", "defect": "Si on a site of Al next to an interstitial O", "symbol": "Si_Al–O_i(-3)", "charge": -3, "series": ["Core-level shifts of Si in α-Al₂O₃", "Core-level shifts of the host's atoms around a guest on a site of Al next to an interstitial O in α-Al₂O₃"], "method": "Every value is calculated by DFT, and not measured, in the plane-wave PAW program VASP 6.6.1. The cell has 190 sites, on a lattice from r²SCAN in our DFT code, with one mean-value k-point, a cutoff of 410 eV and the PAW files Al_GW, O and Si_GW. The start is the lowest state of this charge in an earlier search of many sites, shapes and spins, in r²SCAN and HSE06. Its relaxation is in the meta-GGA r²SCAN, as a closed shell. That state's bonds, charges and core levels are used to choose at most three atoms, within 5.5 Å of the defect. On that structure, r²SCAN, the screened hybrid HSE06 and the GGA PBEsol give each one's binding energy as the difference of two total energies (ΔSCF), without and with a whole core hole. Its electron leaves the cell, the valence electrons relax, and the atoms and the other core electrons are held. The hole has no spin, and there is no spin–orbit coupling. Such an energy holds a constant of the PAW file, so only its shift is given, from a reference in the same supercell. Our own code aligns each cell with the perfect one by its far atoms' core levels, and takes out the potential of a charged defect's images, as Kumagai and Oba's point charges (Phys. Rev. B 89, 195205) in the crystal's calculated static permittivity. Bader charges are from critic2, with the smooth valence density summed in the whole density's basins, so they can differ from all-electron ones. The warm-ups start from neutral atoms' density, which in a charged cell draws a harmless warning from VASP's mixer (BRMIX).", "definitions": "A positive shift is to a higher binding energy. It's that between two peaks of one sample, with one Fermi level, in the limit of few defects. A defect that moves the Fermi level also moves all the peaks together, which isn't counted. A charged defect's own potential is counted, with no screening by free carriers or by a nearby defect of the other sign. The initial-state part is from the Kohn–Sham core level in the ground state, and the screening part is the rest, which is negative where the electrons screen the hole better than at the reference. The final state is the one that an SCF with a closed shell reached, and there are no satellites, widths or intensities. Few atoms lie beside a dilute defect, so a shift doesn't show that its peak could be seen. A small v is a vacancy.", "lab_check": "This method missed its lab check, whose mark was a mean miss of 25%. On 36 shifts of a host's atom with one or two known bonds changed, r²SCAN's mean miss was 0.63 eV, or 56% of the measured shifts' mean size (59% in HSE06 and 52% in PBEsol). Of the 34 that were measured at 0.3 eV or more, it gave 33 the right sign and 1 almost no shift, but it gave the smaller shift of Si–H in silicon the wrong sign. All are lines of O, C, Si, Ge or As, so no metal's line was checked, and none was measured at a lone defect in a bulk crystal. They are of the same bond at a surface, at an interface or in a film, where its strain, screening and charge differ. Our shift was too large in 13 of the 14 where our defect was charged (mostly O–H), and too small in 15 of the 22 where it was neutral. On 6 shifts between two forms of a guest, mostly in heavily doped or implanted samples, r²SCAN's mean miss was 2.55 eV (89%), with every sign right. Most of that miss is from two shifts in SiO₂ between forms of opposite charge, which it made about 2.5 times too large.", "known_error": "In our tests in r²SCAN, a cell about twice as large moved 35 shifts at 16 charged defects by a mean 0.02 eV (1.5% of their mean size) and at most 0.08, and 12 shifts at 6 neutral ones by a mean 0.04 eV (6%) and at most 0.15, at a deep defect in silicon. A cutoff of 600 eV with harder PAW files for the light elements moved 20 shifts by a mean 0.01 eV (0.7%). Like atoms' core levels in the perfect cells differ by up to 0.04 eV, and mostly by under 0.01, so a shift of under 0.1 eV means little. Searching 61 defects again, with three times the random moves, found a lower state at 7 of their 183 stable charges (4%).", "notes": ["In our tests on a few gas molecules, the frozen core of this PAW file for Si made Si 2p shifts about 10% larger than all-electron ΔSCF's in PySCF with bonds to F or Cl, and about 20% with bonds to O.", "In our tests on a few gas molecules, the frozen core of this PAW file for Al put two Al 2p shifts a mean 0.15 eV (12%) off all-electron ΔSCF's in PySCF."], "lines": [{"line": "Si 2p", "atom": "Si2", "which": "the defect's own Si", "neighbours_in_r²SCAN": "4 O at 1.72 to 1.89 Å", "Bader_charge_in_r²SCAN_e": 1.78, "against": "the line of Si_Al(+1) in the same crystal", "shift_eV": {"r²SCAN": -4.54, "HSE06": -4.45, "PBEsol": -4.24}, "agreement_between_methods": "The three methods agree on the sign. They span 0.30 eV, or 7% of their mean size.", "parts_in_r²SCAN_eV": {"initial_state": -4.31, "screening": -0.23}, "alignment_and_images_included_in_r²SCAN_eV": -1.2, "reference_sites_in_r²SCAN": [{"neighbours": "6 O at 1.76 to 1.87 Å", "Bader_charge_e": 3.21}]}, {"line": "O 1s", "atom": "O1", "which": "part of the defect itself, on no site of O's own or sharing one", "neighbours_in_r²SCAN": "4 Al at 1.77 to 2.02 Å and 3 O at 2.15 to 2.30 Å", "Bader_charge_in_r²SCAN_e": -1.65, "against": "the line of O in the perfect crystal", "shift_eV": {"r²SCAN": -2.55, "HSE06": -2.52, "PBEsol": -2.45}, "agreement_between_methods": "The three methods agree on the sign. They span 0.10 eV, or 4% of their mean size.", "parts_in_r²SCAN_eV": {"initial_state": -2.51, "screening": -0.04}, "alignment_and_images_included_in_r²SCAN_eV": -0.84, "reference_sites_in_r²SCAN": [{"neighbours": "4 Al at 1.86 to 1.97 Å", "Bader_charge_e": -1.67}]}, {"line": "Al 2p", "atom": "Al17", "which": "the Al whose bonds the defect changes most, or one of several such, which is on or near a site of its own, 2.4 Å from the nearest part of the defect", "neighbours_in_r²SCAN": "6 O at 1.92 to 2.26 Å and 1 Si at 2.40 Å", "Bader_charge_in_r²SCAN_e": 2.45, "against": "the line of Al in the perfect crystal", "shift_eV": {"r²SCAN": -1.35, "HSE06": -1.28, "PBEsol": -1.3}, "agreement_between_methods": "The three methods agree on the sign. They span 0.07 eV, or 5% of their mean size.", "parts_in_r²SCAN_eV": {"initial_state": -0.97, "screening": -0.38}, "alignment_and_images_included_in_r²SCAN_eV": -0.81, "reference_sites_in_r²SCAN": [{"neighbours": "6 O at 1.86 to 1.97 Å", "Bader_charge_e": 2.51}]}], "structure_in_r²SCAN": {"shape": "One O lies between the sites, with 4 Al at 1.77 to 2.02 Å and 3 O at 2.15 to 2.30 Å. One Si lies between the sites, with 4 O at 1.72 to 1.89 Å. One O lies between the sites, with 1 Si at 1.79 Å, 3 Al at 1.82 to 1.91 Å and 3 O at 2.15 to 2.26 Å. A 4-fold site of O is empty, 1.17 Å from the O, 2.87 Å from the Si and 1.10 Å from the O. A 6-fold site of Al is empty, 4.30 Å from the O, 1.17 Å from the Si and 2.16 Å from the O. The two empty sites are 3.22 Å apart. Of the host's other atoms, these have drawn apart: O–Al from 1.97 to 2.71 Å.", "largest_force_eV_per_Å": 0.03, "nearest_and_most_shifted_atoms": {"columns": "atom, x, y and z (Å from the defect's middle), Bader charge (e), and initial-state shift (eV; Al 2p, O 1s and Si 2p) from its own site in the perfect crystal, or for one of the defect's own atoms from its reference", "rows": ["O1 1.135 1.782 0.740 -1.65 -2.51", "Si2 -0.845 -1.375 0.261 +1.78 -4.31", "O3 0.003 0.157 -0.097 -1.68 -1.69", "O4 -2.096 -0.386 -0.391 -1.65 -1.91", "O5 0.795 -1.957 -0.026 -1.67 -1.16", "Al6 1.547 2.563 -0.791 +2.50 -0.93", "Al7 1.561 -0.064 0.896 +2.51 -0.80", "Al8 -0.967 0.872 -1.455 +2.51 -1.25", "O9 -1.777 -2.998 -0.019 -1.68 -0.56", "Al10 -0.723 1.223 1.309 +2.50 -0.83", "Al11 1.499 2.373 2.629 +2.51 -0.46", "O12 -0.110 -3.012 -2.355 -1.65 -2.09", "O13 -0.173 -0.351 -2.455 -1.64 -2.28", "O14 -2.458 -1.742 -2.452 -1.64 -2.30", "O15 -0.271 2.717 2.263 -1.67 -1.02", "O16 2.543 0.909 2.342 -1.67 -1.46", "Al17 -0.867 -1.537 2.654 +2.45 -0.97", "Al18 -0.893 -1.699 -3.428 +2.51 -1.75"]}, "references": {"Si_Al(+1)": "One Si lies on a 6-fold site of Al, with 6 O at 1.76 to 1.87 Å."}, "primitive_cell_Å": ["-4.7596 0.0000 0.0000", "2.3798 -4.1219 0.0000", "-2.3798 1.3740 4.3321"], "supercell_matrix": [[-2, -3, -1], [0, 2, -1], [3, 0, -1]], "nearest_image_Å": 12.7}, "run_times": ["r²SCAN relaxation in VASP, with core levels and a triplet's single point, 2 runs (190 to 191 atoms): 410 to 957 s each on 16 vCPUs (AMD EPYC).", "r²SCAN relaxation of the perfect cell in VASP, with core levels and Bader charges (190 atoms): 284 s on 16 vCPUs (AMD EPYC).", "r²SCAN single point in VASP, and its Bader charges in critic2, 3 runs (190 to 191 atoms): 226 to 268 s each on 16 vCPUs (AMD EPYC).", "r²SCAN single points without a core hole and with each, in VASP, from a semilocal warm-up, 4 runs (190 to 191 atoms): 301 to 1,108 s each on 16 vCPUs (AMD EPYC).", "HSE06 single point without a core hole, in VASP, from a semilocal warm-up, 3 runs (190 to 191 atoms): 970 to 1,433 s each on 16 vCPUs (AMD EPYC).", "HSE06 single point with a core hole, in VASP, from a semilocal warm-up, 6 runs (190 to 191 atoms): 908 to 1,562 s each on 16 vCPUs (AMD EPYC, Intel Xeon).", "PBEsol single points without a core hole and with each, in VASP, from a semilocal warm-up, 4 runs (190 to 191 atoms): 177 to 341 s each on 16 vCPUs (AMD EPYC, Intel Xeon).", "PBEsol single point without a core hole, in VASP, from a semilocal warm-up (190 atoms): 63 s on 16 vCPUs (Intel Xeon)."]}